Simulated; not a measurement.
{"formula": "Cr4MnAl", "space_group": "P4/mmm", "property": "magnetic ground state among collinear orders", "method": {"name": "r²SCAN", "program": "dft", "known_error": "On metals of V to Ni other than oxides and halides in our tests, it told rightly whether a magnet has a net moment or is an antiferromagnet in 82 of 96, made strong magnets' net moments 14% too large on average, and gave moments to 13 of 22 that have no magnetic order. Its competing phases and elements may have used any of our builds. Put on one zero, their energies agreed within 0.13 meV per atom in nine of ten, but about one magnetic run in fifty ended in another state."}, "notes": ["The moments are spins alone, and a site's is that within a sphere whose radius is about 0.4 of its atom's shortest bond.", "A label such as Cr1 counts that element's sites, in the structure's order.", "The polarisation is averaged over about 0.1 eV.", "Moments that are too large can reverse the polarisation's sign, as they do in iron.", "r²SCAN puts the magnetic metals Cr, Fe and Co too low in energy beside many of their compounds, so one that has been made can seem unstable, most of all where that element is among its competing phases.", "In our tests r²SCAN made most magnetic metals' net moments too large, a few by over half. A weak moment can be several times too large, and even a large one may not be real.", "r²SCAN's large moments on Cr made several metals' volumes over 5% too large in our tests."], "caution": "Some of these results are doubtful; see the notes after them.", "structure": {"cell": {"a": 2.997, "c": 9.068}, "sites": [["Cr", "2g", 0, 0, 0.3259], ["Cr", "2h", 0.5, 0.5, 0.1703], ["Mn", "1a", 0, 0, 0], ["Al", "1d", 0.5, 0.5, 0.5]], "relaxed_in": "r²SCAN", "starting_structure": "a calculated one from the Alexandria database"}, "values": {"magnetic_order": "ferrimagnetic", "kind_of_order_is_decided_in_this_method": true, "net_moment_μB_per_formula_unit": 3.95, "magnetisation_T": 0.57, "site_moments_μB": {"Cr1": 2.64, "Cr2": -2.52, "Mn": 3.65, "Al": -0.08}, "spin_polarisation_at_fermi_level_percent": 47, "list_of_orders": [{"order": "the ground state's order (spins opposed in all of the Cr1–Cr2 pairs at 2.55 Å, all of the Cr2–Mn pairs at 2.62 Å, none of the Cr2–Cr2 pairs at 3.09 Å and none of the Cr1–Cr1 pairs at 3.16 Å)", "energy_meV_per_magnetic_atom": 0}, {"order": "spins opposed in all of the Cr1–Cr2 pairs at 2.55 Å, all of the Cr2–Mn pairs at 2.62 Å, none of the Cr2–Cr2 pairs at 3.09 Å and all of the Cr1–Cr1 pairs at 3.16 Å", "energy_meV_per_magnetic_atom": 77}, {"order": "spins opposed in all of the Cr1–Cr2 pairs at 2.55 Å, half of the Cr2–Mn pairs at 2.62 Å, all of the Cr2–Cr2 pairs at 3.09 Å and all of the Cr1–Cr1 pairs at 3.16 Å", "energy_meV_per_magnetic_atom": 213}, {"order": "Cr opposed to Mn (spins opposed in none of the Cr1–Cr2 pairs at 2.55 Å, all of the Cr2–Mn pairs at 2.62 Å, none of the Cr2–Cr2 pairs at 3.09 Å and none of the Cr1–Cr1 pairs at 3.16 Å) (1.7 to 1.9 μB on Cr)", "energy_meV_per_magnetic_atom": 477}]}, "ground_state": {"method": "r²SCAN", "program": "dft", "energy_above_hull_meV_per_atom": 64}, "notes_on_the_results": {"notes": ["By their coarse meshes of k-points, the list's energies can be several meV off.", "Spins are opposed in all of the Cr1–Cr2 pairs at 2.55 Å and in all of the Cr2–Mn pairs at 2.62 Å.", "This is the lowest state found from 29 collinear starts. The list's distances and energies, per Cr or Mn atom, are from rougher runs with fewer k-points, on the structure relaxed from parallel spins. Some spins of a parallel start turned over by themselves, so there is no relaxed parallel state to compare with. The list leaves out further states, from +289 up."]}}